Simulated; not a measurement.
{"formula": "Zn2Sc2O5", "space_group": "R3m", "property": "surface energy and band edges", "of": {"face": "(0 1 -1 8)", "terminations": ["2 O, with Zn at 0.45 Å beneath it as cut", "O, with ScO at 0.24 Å, O at 0.49 Å and ZnSc at 1.07 Å beneath it as cut"]}, "method": {"name": "r²SCAN on a slab", "program": "dft"}, "notes": ["The cut parts a slightly buckled plane of atoms, and a face that ends in the whole plane can have very different values.", "The slab's two sides differ, so its energy and stress are their means, and any pair of numbers is in the order of the terminations.", "The slab is bare and stoichiometric. A learned potential (PET-OMat) chose its cut.", "The remaining notes are on the crystal's structure and ground state.", "The gap in r²SCAN is typically 20 to 30% too narrow, by our tests."], "caution": "Some of these results are doubtful; see the notes after them.", "values": {"mean_surface_energy_J_per_m2": null, "ionisation_energy_eV": null, "electron_affinity_eV": null}, "structure": {"cell": {"a": 3.341, "c": 34.065}, "sites": [["Zn", "3a", 0, 0, 0], ["Zn", "3a", 0, 0, 0.1607], ["Sc", "3a", 0, 0, 0.4138], ["Sc", "3a", 0, 0, 0.5801], ["O", "3a", 0, 0, 0.0808], ["O", "3a", 0, 0, 0.2181], ["O", "3a", 0, 0, 0.3516], ["O", "3a", 0, 0, 0.4765], ["O", "3a", 0, 0, 0.9427]], "relaxed_in": "r²SCAN", "starting_structure": "a calculated one from the Alexandria database", "slab": {"atoms": 72, "thickness_A": 19.1, "surface_cell": {"a": 3.34, "b": 13.73, "gamma": 90.0}}}, "ground_state": {"method": "r²SCAN", "program": "dft", "energy_above_hull_meV_per_atom": 106, "magnetic_order": "none"}, "notes_on_the_results": {"notes": ["As cut, the slab has an electric field inside, from a polar cut or from charge that passes between its sides, and it wasn't relaxed. Another termination of this face needn't have one. Such a field tilts a slab's levels, and makes its energy depend on its thickness. So its figures are unreliable, and none is given as a value.", "The cut breaks 8.7 Sc–O (1.93 to 2.17 Å) and 6.5 Zn–O (1.95 to 2.03 Å) bonds per nm², besides 2.2 Zn–O (2.72 Å) contacts, for the two new faces together."], "on_the_method": {"known_error": "None applies, since it gives no value."}}, "run_times": {"this_property": ["The learned potential PET-OMat, first guess at the structure, which DFT may not use (9 atoms): 9 s on 4 vCPUs (Intel Xeon).", "The learned potential PET-OMat, screening and relaxations of candidate slabs, 5 runs (at most 128 atoms): from 24 s (1 face) to 7.7 min (13 faces) on 16 vCPUs (AMD EPYC), summing to 15 min.", "r²SCAN relaxation in a fixed cell (63 atoms, 6 k-points, cell with vacuum, 5 steps): 22 s on 16 vCPUs (AMD EPYC).", "r²SCAN single point (63 atoms, 8 k-points, cell with vacuum): 22 s on 16 vCPUs (AMD EPYC).", "r²SCAN single point, 3 runs (9 atoms): from 7 s (120 k-points) to 7 s (132 k-points) on 4 vCPUs, summing to 21 s.", "r²SCAN relaxation in a fixed cell (90 atoms, 6 k-points, cell with vacuum, 5 steps): 31 s on 16 vCPUs (AMD EPYC).", "r²SCAN single point, 13 runs: from 13 s (18 atoms, 289 k-points, cell with vacuum) to 6.7 min (108 atoms, 45 k-points, cell with vacuum) on 16 vCPUs, summing to 18 min.", "r²SCAN single point, 3 runs: from 11 s (9 atoms, 108 k-points) to 23 s (18 atoms, 36 k-points, cell with vacuum) on 4 vCPUs (AMD EPYC), summing to 52 s.", "r²SCAN single point with band energies (90 atoms, 8 k-points, bands at 22 k-points, cell with vacuum): 2.3 min on 16 vCPUs (AMD EPYC).", "r²SCAN single point with band energies, 2 runs (9 atoms, bands at 1 k-point): 5 s (64 k-points) and 7 s (100 k-points) on 4 vCPUs (AMD EPYC).", "HSE06 single point with band energies (9 atoms, 64 k-points, bands at 1 k-point): 13 s on 16 vCPUs (Intel Xeon).", "HSE06 single point (63 atoms, 6 k-points, cell with vacuum): 2.1 min on 16 vCPUs (AMD EPYC).", "Together these used 10 vCPU-hours.", "These runs were for 5 cuts of its faces together."]}}